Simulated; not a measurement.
{"formula": "Na3OsBr8", "space_group": "C222", "property": "relaxed structure and formation energy", "method": {"name": "r²SCAN+rVV10", "program": "dft", "known_error": "On compounds with a large volume per atom in our tests, it missed measured formation enthalpies by 0.06 eV per atom and volumes by 1.7% on average. Its competing phases and elements may have used any of our builds. Put on one zero, their energies agreed within 0.13 meV per atom in nine of ten, but about one magnetic run in fifty ended in another state."}, "notes": ["The values with spin–orbit coupling rest on a further run, with no atom moved and the spins started along c. All the others leave it out.", "The hull is built from a list of measured and predicted phases of these elements, in the same method. Most of those were relaxed by a learned potential and then loosely by DFT, which in a few left the potential's cell as it was.", "In our tests the cohesive energies of 22 transition metals missed by 0.4 eV per atom on average, and a compound carries its elements' errors in proportion.", "A label such as Na1 counts that element's sites, in the structure's order.", "The formation energy is relative to bcc Na, hcp Os and solid Br₂.", "Our list of phases has no other structure of this formula, so none was compared.", "Without a U, r²SCAN+rVV10 can turn an insulating oxide or halide with moments into a metal.", "The magnetic orders were compared without spin–orbit coupling, which is strong on Os, and can change which is lowest.", "r²SCAN+rVV10 can give a metal moments that are too large, or that the real one lacks, and can choose the wrong order."], "caution": "Some of these results are doubtful; see the notes after them.", "structure": {"cell": {"a": 7.849, "b": 10.825, "c": 8.388}, "sites": [["Na", "2a", 0, 0, 0], ["Na", "4k", 0.25, 0.25, 0.7709], ["Os", "2d", 0, 0, 0.5], ["Br", "4g", 0, 0.263, 0], ["Br", "4h", 0, 0.2285, 0.5], ["Br", "8l", 0.2261, 0.0094, 0.2934]], "relaxed_in": "r²SCAN+rVV10", "before_relaxation": {"source": "a calculated one from the Alexandria database", "space_group": "C222", "cell": {"a": 8.12, "b": 11.882, "c": 8.634}, "sites": [["Na", "2a", 0, 0, 0], ["Na", "4k", 0.25, 0.25, 0.7709], ["Os", "2d", 0, 0, 0.5], ["Br", "4g", 0, 0.2397, 0], ["Br", "4h", 0, 0.2096, 0.5], ["Br", "8l", 0.2196, 0.0001, 0.2972]]}}, "values": {"formation_energy_eV_per_atom": -0.92, "energy_above_hull_meV_per_atom": 86, "cohesive_energy_eV_per_atom": 2.91, "band_gap_eV": 0.0, "states_at_fermi_level_per_eV_per_atom": 0.4, "unenhanced_sommerfeld_coefficient_mJ_per_K2_per_mol_of_atoms": 0.95, "density_g_per_cm3": 4.19, "volume_Å3_per_atom": 29.69, "magnetic_order": "antiferromagnetic", "kind_of_order_is_decided_in_this_method": false, "net_moment_μB_per_formula_unit": 0.0, "formation_energy_with_spin_orbit_eV_per_atom": -0.922, "band_gap_with_spin_orbit_eV": 0.0, "states_at_fermi_level_with_spin_orbit_per_eV_per_atom": 0.59, "dimensions_of_bonding": 3, "is_polar": false, "nearest_neighbours_Å": {"Os–Br": 2.47, "Na–Br": 2.75}, "neighbours": {"Na1": "6 Br (2 at 2.85 and 4 at 3.04 Å) [NaBr₆ octahedron, angles 72 to 108°]", "Na2": "6 Br (2 at 2.75, 2 at 2.87 and 2 at 3.01 Å) [NaBr₆ octahedron, angles 75 to 98°]", "Os": "6 Br (2 at 2.47 and 4 at 2.48 Å) [OsBr₆ octahedron]", "Br1": "3 Na (2 at 2.75 and 1 at 2.85 Å)", "Br2": "1 Os at 2.47 Å and 2 Na at 3.01 Å", "Br3": "1 Os at 2.48 Å and 2 Na at 2.87 and 3.04 Å"}, "shortest_distances_of_other_pairs_Å": {"Na–Na": 3.86}, "lowest_mixture_of_other_formulas": [{"formula": "NaBr", "space_group": "Fm-3m", "share_of_atoms": 0.5, "formation_energy_eV_per_atom": -1.8, "structure_is_from": "the Materials Project"}, {"formula": "OsBr5", "space_group": "P-1", "share_of_atoms": 0.5, "formation_energy_eV_per_atom": -0.213, "structure_is_from": "OQMD"}], "energy_above_that_mixture_meV_per_atom": 86}, "notes_on_the_results": {"notes": ["DFT reaches this structure both by itself and after a learned potential has taken the relaxation's first steps. No distortion of lower symmetry was looked for, except any that an order of spins or orbitals brings, so the crystal may be unstable against one.", "The states at the Fermi level are averaged over about 0.1 eV. Its bands overlap so little that this average may be what gives it most of them, so they and the Sommerfeld coefficient are only rough.", "Through its 6 Br, Na1 shares edges with 4 Na and 2 Os. Through its 6 Br, Na2 shares edges with 2 Na and 2 Os, and corners with 4 Na (Na–Br–Na 171 to 174°). Through its 6 Br, Os shares edges with 6 Na.", "The magnetic order is undecided, since the lowest states are too close to rank with confidence.", "Any gap is under 0.05 eV, as the valence and conduction bands touch or nearly do.", "Spin–orbit coupling's change in the states at the Fermi level is so large that it may come from a sharp peak in the density of states, and is then unreliable."]}, "run_times": {"relaxation_and_ground_state": ["The learned potential PET-MAD, first guess at the structure, which DFT may not use (12 atoms): 14 s on 4 vCPUs (AMD EPYC).", "r²SCAN+rVV10 single point, 7 runs (12 atoms): from 18 s (60 k-points, light settings) to 55 s (48 k-points, spin-polarised, light settings) on 4 vCPUs (Intel Xeon), summing to 4.4 min.", "r²SCAN+rVV10 single point, 11 runs (spin-polarised): from 13 s (24 atoms, 32 k-points, light settings) to 70 s (24 atoms, 144 k-points) on 16 vCPUs (Intel Xeon), summing to 4.8 min.", "r²SCAN+rVV10 relaxation, 5 runs (spin-polarised): from 11 s (12 atoms, 48 k-points, 2 steps) to 65 s (24 atoms, 72 k-points, 6 steps) on 16 vCPUs (Intel Xeon), summing to 3.2 min.", "r²SCAN+rVV10 single point with band energies (24 atoms, 144 k-points, bands at 90 k-points, spin-polarised): 2.7 min on 16 vCPUs (Intel Xeon).", "r²SCAN+rVV10 single point with density of states (24 atoms, 36 k-points, 288-point k-mesh for the density of states, spin-polarised): 73 s on 16 vCPUs (Intel Xeon).", "r²SCAN+rVV10+SOC single point with density of states (24 atoms, 36 k-points, 288-point k-mesh for the density of states): 33 min on 16 vCPUs (Intel Xeon).", "Together these used 12 vCPU-hours."]}}